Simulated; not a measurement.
{"fragment": "HCO", "formula": "CHO", "face": "Ti₅Si₃(0001)", "about": "Part of a network of reactions for the thermal atomic layer deposition of Ti5Si3 on itself. The slab was cut from the crystal at rev-vdW-DF2's lattice (a = 7.444, c = 5.105 Å), and is 7.7 Å thick, with its lowest 53% of atoms held and Si and Ti outermost. In rev-vdW-DF2 it had the lowest surface energy of 13 endings of 3 low-index faces that aren't polar, each in its smallest cell, at chemical potentials midway between those of the film's equilibria with its two neighbouring solids. It's a magnet in rev-vdW-DF2, with up to 0.3 μB on an atom, and the learned potentials that proposed its structures take no spin. In rev-vdW-DF2's tests of this slab with Cl, CO and an adatom, a finer k-mesh than the energies' moved an energy of adsorption by up to 0.005 eV (0.2%), and more held layers by 0.08 eV (3.8%), where the percentages are of those energies' mean size. The moments lie in the slab's held underside, and the calculated crystal has none. They vary by a few μB a cell with the method and the k-mesh, at little cost in energy. r²SCAN+rVV10 would make the clean slab a stronger magnet, and 10 meV an atom lower than without spin, but that state isn't used.", "method": "Plane-wave PAW DFT. rev-vdW-DF2 made the structures and vibrations, from starts that learned potentials proposed, and r²SCAN+rVV10, optB88-vdW and RPBE are single points on those structures. optB88-vdW is close kin to rev-vdW-DF2, so their agreement shows little, and RPBE has no dispersion, so it binds large fragments too weakly. A star marks what is adsorbed. Each fragment is alone in its cell on a clean face, where a film that grows is crowded and rough. Energies are electronic, with no zero-point energy unless they say so. The slab is Ti54Si36, with its lowest 48 atoms held, in a cell of 1.44 nm² by 22.5 Å, with a dipole correction. Its k-mesh is 2×2 shifted for structures and 3×3 shifted for energies, which are extrapolated from a Gaussian smearing of 0.2 eV. Each energy had a search for lower electronic states. rev-vdW-DF2's also tested for a magnet, and the other methods have spin only where it found one. Free molecules and solids were relaxed in rev-vdW-DF2 too, in cells and meshes of their own, and each method has one cutoff for them and the slab. Atoms count as bonded within 1.22 times the sum of their covalent radii plus 0.1 Å, and hollows of different stacking aren't told apart. Wavenumbers are with the slab held still, so by the reduced mass the stretch of a bond to one of its atoms is too low, by up to about half where that atom is much the lighter.", "search": "The learned potential PET-MAD relaxed 40 starts, which were made by docking it at random sites. It then tried 16 changes to the lowest. Another learned potential relaxed 96 more starts. DFT relaxed 2 of the proposed structures.", "known_errors": ["Against 9 binding energies of H, O and small molecules on Ru, Rh and Ir, derived from measurements, the mean absolute error was 0.33 eV (29% of the mean size) in rev-vdW-DF2, 0.49 (43%) in r²SCAN+rVV10, 0.33 (29%) in optB88-vdW and 0.29 (25%) in RPBE. In rev-vdW-DF2, all of them were too strong. RPBE's error is mostly that of NH₃ and two alkanes, which it binds too weakly or not at all. In rev-vdW-DF2, 7 differences between them of over 0.2 eV (0.61 on average) were 25% off, and 100% had the right sign. So rev-vdW-DF2 missed our pass mark (0.2 eV and 25%, with differences under 50% off and 85% right in sign). Trends between faces are barely tested. No measured case had a halogen, a precursor or a large ligand, or was on Mo or a compound.", "A random 75 early fragments were searched again, about three times as hard and from another seed. In rev-vdW-DF2 that found a state over 0.1 eV lower (3% of a mean formation energy) in 6 of them, by at most 0.8 eV. The larger ones among them had had about 50 to 65 starts on PET-MAD, where later ones have 112."], "first_starts_that_became_something_else_on_PET-MAD": {"CO* + H*": 3}, "formation_energy_eV": {"reaction": "CH4(g) + H2O(g) → HCO* + 2.5 H2(g)", "rev-vdW-DF2": -0.67, "r²SCAN+rVV10": -0.57, "optB88-vdW": -0.68, "RPBE": 0.33, "range": "1.01 eV, 180% of their mean size (0.11 eV without RPBE)", "signs": "differ, but only by RPBE's"}, "in_rev-vdW-DF2": {"bonded": "C to 1 Si and 2 Ti; O to 3 Ti", "bonds_to_the_slab_Å": {"C1–Si(s)": [1.95], "C1–Ti(s)": [2.2, 2.2], "O3–Ti(s)": [2.02, 2.1, 2.1]}, "own_bonds_Å": {"C1–H2": 1.1, "C1–O3": 1.42}, "bader_charge_e": -1.67, "bader_charges_e": {"C1": -0.55, "H2": 0.07, "O3": -1.19}, "work_function_eV": {"clean": 4.54, "with_it": 4.38}, "d_band_centre_of_the_bonded_atoms_when_clean_eV": 0.95, "moment_of_the_cell_μB": {"clean": 2.07, "with_it": 1.12}, "largest_move_of_a_slab_atom_Å": 0.26, "wavenumbers_cm-1": "262 321 337 343 552 633 918 1178 3026", "poses_and_their_eV_above_it_on_the_structures_mesh": [["C to 1 Si and 2 Ti; O to 3 Ti", 0.0], ["C to 3 Ti; O to 2 Ti", 0.41]], "structure_Å": "C1 0.00 0.00 1.24; H2 -0.13 -0.08 2.33; O3 1.19 0.69 0.88; Ti(s) 1.26 -1.13 -0.15; Ti(s) -0.35 1.66 -0.15; Si(s) -1.26 -0.73 -0.06; Ti(s) 2.65 1.53 -0.24"}, "doubts": ["Some of these results are doubtful; see the notes after them."], "notes_on_the_results": {"doubts": ["It has no spin in r²SCAN+rVV10, which would make the slab a stronger magnet. Its energy includes rev-vdW-DF2's change with spin less the clean slab's, of -0.01 eV.", "It had the program's warning on its electronic state: unconfirmed state."]}, "run_times": ["a search for a fragment's poses with the learned potential PET-MAD (93 atoms): 292 s on 16 vCPUs (Intel Xeon).", "relaxations with a learned potential, and not DFT (93 atoms): 15 s on one shared H100.", "rev-vdW-DF2 relaxation of a slab, 3 runs (90 to 93 atoms): 360 to 766 s each on 16 vCPUs (AMD EPYC, Intel Xeon).", "rev-vdW-DF2 single point on a slab, with a search for lower electronic states, 5 runs (90 to 93 atoms): 68 to 2,367 s each on 16 vCPUs (AMD EPYC, Intel Xeon).", "r²SCAN+rVV10 single point on a slab, with a search for lower electronic states, 2 runs (90 to 93 atoms): 187 to 331 s each on 16 vCPUs (AMD EPYC, Intel Xeon).", "optB88-vdW single point on a slab, with a search for lower electronic states, 2 runs (90 to 93 atoms): 1,603 to 2,400 s each on 16 vCPUs (Intel Xeon).", "RPBE single point on a slab, with a search for lower electronic states, 2 runs (90 to 93 atoms): 799 to 992 s each on 16 vCPUs (AMD EPYC).", "rev-vdW-DF2 force constants of an adsorbate by finite differences in the DFT code (93 atoms): 1,897 s on 16 vCPUs (Intel Xeon)."]}